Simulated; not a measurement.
{"formula": "C10H12CdN10O4S2", "space_group": "P2_1/c", "property": "band gap", "method": {"name": "HSE06, without phonons or spin–orbit coupling, but for the values that name the coupling", "program": "dft", "known_error": "In our tests on crystals other than halides to which it gave 4 to 6 eV, HSE06 missed 14 measured band gaps by 0.4 eV on average, nearly always too narrow, and 28 edges of absorption by as much, either way."}, "notes": ["HSE06's band edges were sought on its k-mesh, at points where the ground state's bands lie at or near their edges, and where its own levels pointed to a narrower gap. So a place that symmetry doesn't fix is usually taken from those bands, and is only rough.", "Coordinates of k are in the reciprocal axes of the conventional cell."], "values": {"band_gap_eV": 5.02, "gap_type": "direct", "valence_top_at": "near k = (0.39, 0, −0.14)", "conduction_bottom_at": "near k = (0.39, 0, −0.14)", "least_direct_gap_eV": 5.02, "band_gap_with_spin_orbit_eV": 5.01}, "structure": {"cell": {"a": 12.273, "b": 6.897, "c": 10.668, "beta": 105.83}, "sites": [["Cd", "2a", 0, 0, 0], ["C", "4e", 0.0732, 0.1469, 0.3149], ["C", "4e", 0.1962, 0.7184, 0.1978], ["C", "4e", 0.3449, 0.2097, 0.765], ["C", "4e", 0.3599, 0.5018, 0.3058], ["C", "4e", 0.41, 0.338, 0.8727], ["O", "4e", 0.4187, 0.5176, 0.8368], ["O", "4e", 0.451, 0.223, 0.4839], ["N", "4e", 0.026, 0.1052, 0.2071], ["N", "4e", 0.1662, 0.6868, 0.5863], ["N", "4e", 0.2472, 0.7222, 0.5251], ["N", "4e", 0.2931, 0.6269, 0.2039], ["N", "4e", 0.3239, 0.6658, 0.0951], ["H", "4e", 0.1523, 0.714, 0.2725], ["H", "4e", 0.2557, 0.2523, 0.7432], ["H", "4e", 0.3318, 0.5287, 0.3925], ["H", "4e", 0.3715, 0.2377, 0.6769], ["H", "4e", 0.4483, 0.5454, 0.3254], ["H", "4e", 0.4682, 0.5949, 0.9126], ["S", "4e", 0.1389, 0.2058, 0.4641]], "relaxed_in": "r²SCAN+rVV10", "starting_structure": "a measured one from the Crystallography Open Database"}, "ground_state": {"method": "r²SCAN+rVV10", "program": "dft", "energy_above_hull_meV_per_atom": 262, "band_gap_eV": 4.02, "magnetic_order": "none"}, "notes_on_the_results": {"notes": ["The valence bands are as high at the zone-boundary point k = (0.5, 0, 0), to within 0.01 eV.", "The gap with spin–orbit coupling is HSE06's, less the 0.01 eV that the coupling takes from the gap in r²SCAN on this structure."]}, "run_times": {"this_property": ["HSE06 single point with band energies (78 atoms, 9 k-points, bands at 8 k-points): 39 s on 32 vCPUs (AMD EPYC).", "r²SCAN single point, 2 runs (78 atoms): 10 s (12 k-points) and 21 s (50 k-points) on 16 vCPUs (AMD EPYC).", "r²SCAN single point with band energies, 3 runs (78 atoms, 12 k-points): from 20 s (bands at 18 k-points) to 35 s (bands at 55 k-points) on 16 vCPUs (AMD EPYC), summing to 76 s.", "r²SCAN+SOC single point with band energies (78 atoms, 12 k-points, with a search for the band edges over many further k-points): 52 s on 16 vCPUs (AMD EPYC).", "Together these used 63 vCPU-minutes.", "Of these, the runs added for a study of the band edges with spin–orbit coupling (methods run: r²SCAN, r²SCAN+SOC) used 42 vCPU-minutes.", "A calculation may also rest on runs that weren't added for it."]}}